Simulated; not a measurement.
{"series": "Monolayers with Hf as an interstitial", "what_changes": "the host", "about": "These values are gathered from the members' own records, and the series may have further members that aren't given here. A pair of members is compared in the methods that have both. The methods disagree on it if two put it in opposite orders, each by more than any stated margin, and it's otherwise too close to tell if one is within that margin. Signs are counted likewise. A percentage is null where the mean size is within the margin. Agreement between methods doesn't show that they're right.", "quantities": [{"quantity": "the neutral defect's formation energy, with every element from its own phase, in eV", "methods_and_checks": ["Plane-wave DFT, of single defects or pairs in free-standing monolayers, in cells of 72 to 252 sites at Γ, with no spin–orbit coupling. Each charge's lowest shape and spin was searched for, and charged cells are corrected to a lone defect. HSE06, r²SCAN+rVV10 and rev-vdW-DF2 are relaxed on their own lattices. The screened hybrid, whose exact exchange follows the sheet's screening, is a single point on HSE06's structure. X_Y is X on a site of Y, v a vacancy, ad an adatom and i an interstitial. The levels missed their lab check, by about 15% of the gap against 12 that were measured on substrates, and ordered those no better than chance. HSE06's type of doping was right in 24 of 26 cases. No formation energy was checked against a measurement."], "members": [{"member": "Hf_i in MoS₂", "note": "At the charge 0 the same atoms were 2.0 eV lower as another defect, in HSE06, which isn't counted.", "HSE06": 4.03, "r²SCAN+rVV10": 3.91, "rev-vdW-DF2": 4.1}, {"member": "Hf_i in WS₂", "note": "At the charge 0 the same atoms were 2.4 eV lower as another defect, in HSE06, which isn't counted.", "HSE06": 4.93, "r²SCAN+rVV10": 4.82, "rev-vdW-DF2": 4.81}, {"member": "Hf_i in WSe₂", "note": "At the charge 0 the same atoms were 1.5 eV lower as another defect, in HSE06, which isn't counted.", "HSE06": 4.0, "r²SCAN+rVV10": 3.86, "rev-vdW-DF2": 3.95}, {"member": "Hf_i in MoSe₂", "note": "At the charge 0 the same atoms were 1.0 eV lower as another defect, in HSE06, which isn't counted.", "HSE06": 2.97, "r²SCAN+rVV10": 2.99, "rev-vdW-DF2": 3.15}, {"member": "Hf_i in MoTe₂", "HSE06": 0.57, "r²SCAN+rVV10": 0.74, "rev-vdW-DF2": 0.92}, {"member": "Hf_i in HfS₂", "note": "The defect overlaps its images, so this value depends on the cell's size. In r²SCAN+rVV10 it moves by +0.19 eV from Γ to the zone's boundary. In r²SCAN+rVV10 and rev-vdW-DF2 a carrier spreads over the cell, unlike in HSE06. At the charge 0, r²SCAN+rVV10 has another shape or spin than HSE06, and rev-vdW-DF2 starts from that. At the charge 0 the same atoms were 0.4 eV lower as another defect, in HSE06, which isn't counted.", "HSE06": 2.14, "r²SCAN+rVV10": 2.17, "rev-vdW-DF2": 1.81}, {"member": "Hf_i in HfSe₂", "note": "A carrier spreads over the cell, so this value depends on the cell's size. In r²SCAN+rVV10 it moves by +0.23 eV from Γ to the zone's boundary. At the charge 0 the same atoms were 0.3 eV lower as another defect, in HSE06, which isn't counted.", "HSE06": 2.28, "r²SCAN+rVV10": 2.25, "rev-vdW-DF2": 1.64}], "agreement": {"margin": 0.1, "all methods": {"on_each_member's_sign": {"agree": 7, "disagree": 0}, "on_each_pair's_order": {"agree": 19, "disagree": 1, "too_close_to_tell": 1}}, "r²SCAN+rVV10 against HSE06": {"on_each_member's_sign": {"agree": 7, "disagree": 0}, "on_each_pair's_order": {"agree": 19, "disagree": 0, "too_close_to_tell": 2}, "mean_difference": -0.0257, "mean_absolute_difference_as_percent_of_the_mean_size": 3.0, "mean_absolute_difference_in_changes_between_members_as_percent_of_their_mean_size": 7.3}, "rev-vdW-DF2 against HSE06": {"on_each_member's_sign": {"agree": 7, "disagree": 0}, "on_each_pair's_order": {"agree": 19, "disagree": 1, "too_close_to_tell": 1}, "mean_difference": -0.0771, "mean_absolute_difference_as_percent_of_the_mean_size": 8.3, "mean_absolute_difference_in_changes_between_members_as_percent_of_their_mean_size": 22.5}}}, {"quantity": "the (+1/0) level, in eV above the middle of each method's own gap", "methods_and_checks": ["Plane-wave DFT, of single defects or pairs in free-standing monolayers, in cells of 72 to 252 sites at Γ, with no spin–orbit coupling. Each charge's lowest shape and spin was searched for, and charged cells are corrected to a lone defect. HSE06, r²SCAN+rVV10 and rev-vdW-DF2 are relaxed on their own lattices. The screened hybrid, whose exact exchange follows the sheet's screening, is a single point on HSE06's structure. X_Y is X on a site of Y, v a vacancy, ad an adatom and i an interstitial. The levels missed their lab check, by about 15% of the gap against 12 that were measured on substrates, and ordered those no better than chance. HSE06's type of doping was right in 24 of 26 cases. No formation energy was checked against a measurement."], "members": [{"member": "Hf_i in MoS₂", "note": "HSE06's gap is 2.22 eV. At the charge +1 the same atoms were 0.7 eV lower as another defect, in r²SCAN+rVV10's rough search, which isn't counted. At the charge 0 the same atoms were 2.0 eV lower as another defect, in HSE06, which isn't counted.", "HSE06": -0.57, "screened hybrid": -0.54, "r²SCAN+rVV10": -0.52, "rev-vdW-DF2": -0.6}, {"member": "Hf_i in WS₂", "note": "HSE06's gap is 2.36 eV. At the charge 0 the same atoms were 2.4 eV lower as another defect, in HSE06, which isn't counted.", "HSE06": -0.74, "screened hybrid": -0.74, "r²SCAN+rVV10": -0.71, "rev-vdW-DF2": -0.66}, {"member": "Hf_i in WSe₂", "note": "HSE06's gap is 2.08 eV. At the charge 0 the same atoms were 1.5 eV lower as another defect, in HSE06, which isn't counted.", "HSE06": -0.82, "screened hybrid": -0.75, "r²SCAN+rVV10": -0.73, "rev-vdW-DF2": -0.76}, {"member": "Hf_i in MoSe₂", "note": "HSE06's gap is 1.98 eV. At the charge 0 the same atoms were 1.0 eV lower as another defect, in HSE06, which isn't counted.", "HSE06": -0.77, "screened hybrid": -0.68, "r²SCAN+rVV10": -0.67, "rev-vdW-DF2": -0.7}, {"member": "Hf_i in MoTe₂", "note": "HSE06's gap is 1.57 eV.", "HSE06": -0.75, "screened hybrid": -0.64, "r²SCAN+rVV10": -0.64, "rev-vdW-DF2": -0.62}, {"member": "Hf_i in HfS₂", "note": "HSE06's gap is 2.18 eV. In r²SCAN+rVV10, rev-vdW-DF2 and r²SCAN+rVV10 with spin–orbit coupling a carrier spreads over the cell, unlike in HSE06. At the charge 0, r²SCAN+rVV10 has another shape or spin than HSE06, and rev-vdW-DF2 starts from that. At the charge 0 the same atoms were 0.4 eV lower as another defect, in HSE06, which isn't counted.", "HSE06": 0.75, "screened hybrid": 0.73, "r²SCAN+rVV10": 0.61, "rev-vdW-DF2": 0.41}, {"member": "Hf_i in HfSe₂", "note": "HSE06's gap is 1.36 eV. A carrier spreads over the cell, so this is a shallow, band-like level whose depth is mostly set by the cell's size, above all in the screened hybrid. In r²SCAN+rVV10 it moves by +0.03 eV from Γ to the zone's boundary. At the charge 0 the same atoms were 0.3 eV lower as another defect, in HSE06, which isn't counted.", "HSE06": 0.48, "screened hybrid": 0.49, "r²SCAN+rVV10": 0.31, "rev-vdW-DF2": 0.12}], "agreement": {"margin": 0.1, "all methods": {"on_each_member's_sign": {"agree": 7, "disagree": 0}, "on_each_pair's_order": {"agree": 12, "disagree": 0, "too_close_to_tell": 9}}, "screened hybrid against HSE06": {"on_each_member's_sign": {"agree": 7, "disagree": 0}, "on_each_pair's_order": {"agree": 14, "disagree": 0, "too_close_to_tell": 7}, "mean_difference": 0.0414, "mean_absolute_difference_as_percent_of_the_mean_size": 6.8, "mean_absolute_difference_in_changes_between_members_as_percent_of_their_mean_size": 8.5}, "r²SCAN+rVV10 against HSE06": {"on_each_member's_sign": {"agree": 7, "disagree": 0}, "on_each_pair's_order": {"agree": 15, "disagree": 0, "too_close_to_tell": 6}, "mean_difference": 0.01, "mean_absolute_difference_as_percent_of_the_mean_size": 14.1, "mean_absolute_difference_in_changes_between_members_as_percent_of_their_mean_size": 18.7}, "rev-vdW-DF2 against HSE06": {"on_each_member's_sign": {"agree": 7, "disagree": 0}, "on_each_pair's_order": {"agree": 12, "disagree": 0, "too_close_to_tell": 9}, "mean_difference": -0.0557, "mean_absolute_difference_as_percent_of_the_mean_size": 21.9, "mean_absolute_difference_in_changes_between_members_as_percent_of_their_mean_size": 32.6}}}, {"quantity": "the (0/-1) level, in eV above the middle of each method's own gap", "methods_and_checks": ["Plane-wave DFT, of single defects or pairs in free-standing monolayers, in cells of 72 to 252 sites at Γ, with no spin–orbit coupling. Each charge's lowest shape and spin was searched for, and charged cells are corrected to a lone defect. HSE06, r²SCAN+rVV10 and rev-vdW-DF2 are relaxed on their own lattices. The screened hybrid, whose exact exchange follows the sheet's screening, is a single point on HSE06's structure. X_Y is X on a site of Y, v a vacancy, ad an adatom and i an interstitial. The levels missed their lab check, by about 15% of the gap against 12 that were measured on substrates, and ordered those no better than chance. HSE06's type of doping was right in 24 of 26 cases. No formation energy was checked against a measurement."], "members": [{"member": "Hf_i in MoS₂", "note": "HSE06's gap is 2.22 eV. At the charge 0 the same atoms were 2.0 eV lower as another defect, in HSE06, which isn't counted.", "HSE06": 0.74, "screened hybrid": 0.74, "r²SCAN+rVV10": 0.68, "rev-vdW-DF2": 0.52}, {"member": "Hf_i in WS₂", "note": "HSE06's gap is 2.36 eV. At the charge 0 the same atoms were 2.4 eV lower as another defect, in HSE06, which isn't counted.", "HSE06": 0.68, "screened hybrid": 0.68, "r²SCAN+rVV10": 0.65, "rev-vdW-DF2": 0.5}, {"member": "Hf_i in WSe₂", "note": "HSE06's gap is 2.08 eV. At the charge 0 the same atoms were 1.5 eV lower as another defect, in HSE06, which isn't counted.", "HSE06": 0.87, "screened hybrid": 0.88, "r²SCAN+rVV10": 0.87, "rev-vdW-DF2": 0.86}, {"member": "Hf_i in MoSe₂", "note": "HSE06's gap is 1.98 eV. At the charge 0 the same atoms were 1.0 eV lower as another defect, in HSE06, which isn't counted. At the charge -1 the same atoms were 2.1 eV lower as another defect, in r²SCAN+rVV10's rough search, which isn't counted.", "HSE06": 0.74, "screened hybrid": 0.8, "r²SCAN+rVV10": 0.79, "rev-vdW-DF2": 0.77}, {"member": "Hf_i in MoTe₂", "note": "HSE06's gap is 1.57 eV.", "HSE06": 0.52, "screened hybrid": 0.59, "r²SCAN+rVV10": 0.58, "rev-vdW-DF2": 0.63}, {"member": "Hf_i in HfS₂", "note": "No such level was found in or near the gap."}, {"member": "Hf_i in HfSe₂", "note": "No such level was found in or near the gap."}], "agreement": {"margin": 0.1, "all methods": {"on_each_member's_sign": {"agree": 5, "disagree": 0}, "on_each_pair's_order": {"agree": 4, "disagree": 2, "too_close_to_tell": 4}}, "screened hybrid against HSE06": {"on_each_member's_sign": {"agree": 5, "disagree": 0}, "on_each_pair's_order": {"agree": 5, "disagree": 0, "too_close_to_tell": 5}, "mean_difference": 0.028, "mean_absolute_difference_as_percent_of_the_mean_size": 3.9, "mean_absolute_difference_in_changes_between_members_as_percent_of_their_mean_size": 26.3}, "r²SCAN+rVV10 against HSE06": {"on_each_member's_sign": {"agree": 5, "disagree": 0}, "on_each_pair's_order": {"agree": 4, "disagree": 0, "too_close_to_tell": 6}, "mean_difference": 0.004, "mean_absolute_difference_as_percent_of_the_mean_size": 5.6, "mean_absolute_difference_in_changes_between_members_as_percent_of_their_mean_size": 42.1}, "rev-vdW-DF2 against HSE06": {"on_each_member's_sign": {"agree": 5, "disagree": 0}, "on_each_pair's_order": {"agree": 4, "disagree": 2, "too_close_to_tell": 4}, "mean_difference": -0.054, "mean_absolute_difference_as_percent_of_the_mean_size": 15.5, "mean_absolute_difference_in_changes_between_members_as_percent_of_their_mean_size": 114.5}}}]}